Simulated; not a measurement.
{"formula": "Gd2Cu2Cd", "space_group": "P4/mbm", "property": "surface energy and work function", "of": {"face": "(1 0 0)", "termination": "half a plane of Cd, with Cu at 0.90 Å beneath it as cut"}, "method": {"name": "r²SCAN on a slab", "program": "dft", "known_error": "In our r²SCAN tests on four faces of Fe and Ni, work functions were 0.25 to 1.0 eV too low, and Fe's mean surface energy matched measurement; other magnets' are untested."}, "notes": ["The slab was started in the crystal's magnetic order, and no other was tried at the face.", "The surface stress is rough: in our test on one face of a metal, it went from 0.8 to 1.9 N/m with the mesh and the thickness.", "The moments are sizes, for each element's outermost atoms, however deep those lie. Each is within a sphere whose radius is about 0.4 of its atom's shortest bond, so a change in that bond at the face changes the value by that alone.", "The cut leaves half of one plane on each side, and a face that ends in a whole plane can have very different values.", "The slab is bare and stoichiometric. A learned potential (PET-OMat, with Tb for Gd) chose its cut and starting positions, from which r²SCAN relaxed it. A reconstruction may have been missed, and no other thickness was tried.", "The remaining notes are on the crystal's structure and ground state.", "r²SCAN can choose the wrong magnetic order in a metal."], "values": {"surface_energy_J_per_m2": 1.3, "work_function_eV": 3.79, "tensile_surface_stress_averaged_over_directions_N_per_m": 0.8, "outer_atoms_move_out_from_slab_middle_A": {"Cd": -0.3}, "moment_within_spheres_of_topmost_atoms_μB": {"Gd": 7.23}, "their_moment_within_spheres_in_the_crystal_μB": {"Gd": 7.18}}, "structure": {"cell": {"a": 7.525, "c": 3.798}, "sites": [["Gd", "4g", 0.1742, 0.6742, 0], ["Cu", "4h", 0.3807, 0.8807, 0.5], ["Cd", "2b", 0, 0, 0.5]], "relaxed_in": "r²SCAN", "starting_structure": "a calculated one from the Open Quantum Materials Database", "slab": {"atoms": 40, "thickness_A": 15.0, "surface_cell": {"a": 3.8, "b": 15.05, "gamma": 90.0}}}, "ground_state": {"method": "r²SCAN", "program": "dft", "energy_above_hull_meV_per_atom": 11, "magnetic_order": "ferromagnetic"}, "notes_on_the_results": {"notes": ["The cut breaks 14.0 Gd–Cd (3.37 Å), 14.0 Gd–Cu (2.94 Å), 7.0 Cu–Cd (3.00 Å), 3.5 Cu–Cu (2.54 Å) and 3.5 Gd–Gd (3.71 Å) bonds per nm², for the two new faces together.", "Another cut of this face gives 1.27 J/m².", "The remaining notes are on the crystal's structure and ground state.", "The crystal lies 11 meV per atom above another structure of this formula, one built by analogy with a form of Nd₂Cu₂Cd, in space group Cmmm."]}, "run_times": {"this_property": ["The learned potential PET-OMat, first guess at the structure, which DFT may not use (10 atoms): 9 s on 4 vCPUs (AMD EPYC).", "The learned potential PET-OMat, screening and relaxations of candidate slabs, 3 runs (at most 96 atoms): from 34 s (1 face) to 4.0 min (11 faces) on 16 vCPUs (AMD EPYC), summing to 5.2 min.", "r²SCAN relaxation in a fixed cell, 5 runs (spin-polarised, cell with vacuum): from 60 s (20 atoms, 50 k-points, 4 steps) to 3.9 min (40 atoms, 30 k-points, 5 steps) on 16 vCPUs, summing to 11 min.", "r²SCAN single point, 9 runs (spin-polarised): from 64 s (10 atoms, 1,080 k-points) to 4.4 min (20 atoms, 90 k-points, cell with vacuum) on 16 vCPUs, summing to 21 min.", "Together these used 10 vCPU-hours.", "These runs were for 5 cuts of its faces together."]}}